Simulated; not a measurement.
{"material": "amorphous Sc₀.₇Zr₀.₃O₁N₀.₄₃ on Ge", "family": "amorphous insulators on silicon, germanium and other cubic channels", "design": {"channel": "Ge", "host": "Sc", "guest": "Zr", "share": 0.3, "nitrogen": 0.3}, "what": "one periodic stack of amorphous Sc₀.₇Zr₀.₃O₁N₀.₄₃ and Ge(001), with two interfaces", "formula": "Sc37Zr16Ge88N27O63", "method": "A stack is periodic, with two abrupt interfaces on Ge(001), and has no native oxide, interlayer, hydrogen or fixed charge. The insulator has just enough extra anions to take the electrons of the faces' cut bonds. The insulator was melted and quenched between the faces by the learned potential PET-MAD, with every mass set to 25 u, under restraints that keep the channel whole, its back bonds free of anions, the anions apart and the film unpolarised. Then r²SCAN relaxed it for up to about eight steps at one k-point, with the channel's inner planes held, and lined up the two sides by the potentials at their atoms. The insulator's edges are medians over 6 cells of the glass alone, which PET-MAD quenched and r²SCAN relaxed. They are from PBE0 with 1/ε∞ of exact exchange, in one snapshot of PET-MAD's zero-point and 300 K vibrations. The channel's edges are HSE06's at r²SCAN's lattice, with the valence edge raised as spin–orbit coupling raises r²SCAN's. The code is our DFT code, but for the channel's lattice and spin–orbit shift and the glass's ε∞, which are VASP's.", "check_against_measurements": {"summary": "This method failed its check, against internal photoemission from one group on 12 channels and photoemission from seven groups on silicon. Between channels, a change in the insulator's conduction edge over the channel's valence edge was 0.68 eV off (root mean square), where 0.5 was allowed and predicting no change gives 0.70. A change of insulator was 0.69 eV off for electrons, against 0.64, and 0.87 for holes, against 0.92. Without silica, both were about twice as far off as predicting no change. Against internal photoemission, the conduction edges of insulators other than silica lay 0.5 eV too low on silicon, on average, and 0.5 eV too high on germanium. Barriers for holes were 0.7 eV too high on average, and Al₂O₃'s and HfO₂'s on silicon 0.9 to 2.3 eV too high. Nine of the alloy channels weren't compared, SiGe among them. The channel's gap, which the barrier for electrons subtracts, is unchecked, as are the density, the permittivity and the bonds.", "properties": {}}, "caveats": ["The potential feels no long-range field, and it sets where the ions near the interface end up, and so the interface's dipole. Melting eight pairs again in r²SCAN moved their mean barriers by up to 0.7 eV, and the standard errors leave that out.", "A stack has a gap if r²SCAN gives it over 0.3 eV at its one k-point. The others are averaged in, and the mean is unsound if they are the majority.", "By our own rule, a cell is partly crystallised if its cations' strongest Bragg peak is over half a perfect crystal's. Glassy ones have 0.15 to 0.4 of it, and some lie between.", "The hybrid's gaps of these glasses can miss those of real films by about 2 eV either way. Silica's is 9.9 eV against a measured 8.9 (Afanas'ev and Stesmans, 2000)."], "this_stack": {"electron_barrier_ev": 1.915, "hole_barrier_ev": 1.353, "r2scan_gap_at_one_k_point_ev": 0.45}, "mean_of_all_stacks": {"electron_barrier_ev": 1.889, "hole_barrier_ev": 1.379, "percent_with_a_gap": 50.0}, "partly_crystallised": false, "strongest_bragg_peak_of_the_cations": 0.274, "mean_atom_of_the_channel_faces": {"bonds_to_insulator_anions": 1.812, "bonds_to_insulator_cations": 0.0, "bonds_along_the_face": 0.0, "share_with_under_four_bonds": 0.188}, "largest_force_left_ev_angstrom": 0.049, "quench_ps": 13.8, "structure_from_learned_potential": {"lattice_angstrom": [[11.361, 0.0, 0.0], [0.0, 11.361, 0.0], [0.0, 0.0, 31.865]], "sites_fractional": [["Ge", 0.9938, 0.9928, 0.4458], ["Ge", 0.2695, 0.2611, 0.4487], ["Ge", 0.0317, 0.5055, 0.4478], ["Ge", 0.2451, 0.7157, 0.4585], ["Ge", 0.5587, 0.0186, 0.4531], ["Ge", 0.7649, 0.2326, 0.4534], ["Ge", 0.48, 0.4688, 0.4457], ["Ge", 0.7853, 0.7688, 0.4454], ["Ge", 0.1368, 0.3721, 0.3999], ["Ge", 0.3948, 0.12, 0.4081], ["Ge", 0.1403, 0.8659, 0.4087], ["Ge", 0.3752, 0.6203, 0.4034], ["Ge", 0.6342, 0.3598, 0.4062], ["Ge", 0.8801, 0.1263, 0.3987], ["Ge", 0.6354, 0.8736, 0.4021], ["Ge", 0.8903, 0.6199, 0.4032], ["Ge", 0.0048, 0.2527, 0.3564], ["Ge", 0.2572, 0.0001, 0.3618], ["Ge", 0.0076, 0.7532, 0.3589], ["Ge", 0.2532, 0.5026, 0.3561], ["Ge", 0.5024, 0.2494, 0.3584], ["Ge", 0.7523, 0.0004, 0.3559], ["Ge", 0.5006, 0.7498, 0.3593], ["Ge", 0.7509, 0.4987, 0.3605], ["Ge", 0.125, 0.125, 0.312], ["Ge", 0.375, 0.375, 0.312], ["Ge", 0.125, 0.625, 0.312], ["Ge", 0.375, 0.875, 0.312], ["Ge", 0.625, 0.125, 0.312], ["Ge", 0.875, 0.375, 0.312], ["Ge", 0.625, 0.625, 0.312], ["Ge", 0.875, 0.875, 0.312], ["Ge", 0.0, 0.0, 0.2674], ["Ge", 0.25, 0.25, 0.2674], ["Ge", 0.0, 0.5, 0.2674], ["Ge", 0.25, 0.75, 0.2674], ["Ge", 0.5, 0.0, 0.2674], ["Ge", 0.75, 0.25, 0.2674], ["Ge", 0.5, 0.5, 0.2674], ["Ge", 0.75, 0.75, 0.2674], ["Ge", 0.125, 0.375, 0.2228], ["Ge", 0.375, 0.125, 0.2228], ["Ge", 0.125, 0.875, 0.2228], ["Ge", 0.375, 0.625, 0.2228], ["Ge", 0.625, 0.375, 0.2228], ["Ge", 0.875, 0.125, 0.2228], ["Ge", 0.625, 0.875, 0.2228], ["Ge", 0.875, 0.625, 0.2228], ["Ge", 0.0, 0.25, 0.1783], ["Ge", 0.25, 0.0, 0.1783], ["Ge", 0.0, 0.75, 0.1783], ["Ge", 0.25, 0.5, 0.1783], ["Ge", 0.5, 0.25, 0.1783], ["Ge", 0.75, 0.0, 0.1783], ["Ge", 0.5, 0.75, 0.1783], ["Ge", 0.75, 0.5, 0.1783], ["Ge", 0.125, 0.125, 0.1337], ["Ge", 0.375, 0.375, 0.1337], ["Ge", 0.125, 0.625, 0.1337], ["Ge", 0.375, 0.875, 0.1337], ["Ge", 0.625, 0.125, 0.1337], ["Ge", 0.875, 0.375, 0.1337], ["Ge", 0.625, 0.625, 0.1337], ["Ge", 0.875, 0.875, 0.1337], ["Ge", 0.9895, 0.0128, 0.0917], ["Ge", 0.25, 0.2538, 0.0877], ["Ge", 0.0007, 0.5007, 0.0877], ["Ge", 0.2481, 0.7542, 0.0874], ["Ge", 0.5017, 0.0017, 0.085], ["Ge", 0.7474, 0.2539, 0.0861], ["Ge", 0.4928, 0.5071, 0.0902], ["Ge", 0.7454, 0.7595, 0.0859], ["Ge", 0.139, 0.3915, 0.0423], ["Ge", 0.3692, 0.1263, 0.0405], ["Ge", 0.1121, 0.8874, 0.0493], ["Ge", 0.3833, 0.6365, 0.0424], ["Ge", 0.6153, 0.3868, 0.0445], ["Ge", 0.8936, 0.1481, 0.0416], ["Ge", 0.6391, 0.8993, 0.0349], ["Ge", 0.8692, 0.6213, 0.0439], ["Ge", 0.0397, 0.2661, 0.9911], ["Ge", 0.2091, 0.0231, 0.0006], ["Ge", 0.9738, 0.7755, 0.0062], ["Ge", 0.2752, 0.5049, 0.9936], ["Ge", 0.4651, 0.2886, 0.0014], ["Ge", 0.8121, 0.0074, 0.9903], ["Ge", 0.5322, 0.7379, 0.996], ["Ge", 0.7201, 0.5268, 0.9985], ["O", 0.2799, 0.5052, 0.7686], ["Sc", 0.1872, 0.1536, 0.789], ["Zr", 0.6965, 0.2203, 0.6927], ["N", 0.0974, 0.229, 0.5724], ["N", 0.9627, 0.3977, 0.7777], ["Sc", 0.2873, 0.7763, 0.9329], ["Sc", 0.0659, 0.5203, 0.9204], ["Sc", 0.9173, 0.0261, 0.6874], ["O", 0.276, 0.6152, 0.6852], ["O", 0.8149, 0.9045, 0.5631], ["N", 0.1931, 0.8584, 0.6922], ["O", 0.7427, 0.7086, 0.493], ["O", 0.1667, 0.7314, 0.6074], ["Zr", 0.444, 0.1181, 0.6125], ["N", 0.1272, 0.1354, 0.9687], ["Sc", 0.8262, 0.3054, 0.9257], ["O", 0.8347, 0.158, 0.7321], ["Sc", 0.8751, 0.5735, 0.8559], ["Sc", 0.9936, 0.25, 0.7397], ["N", 0.2984, 0.046, 0.7453], ["O", 0.344, 0.1837, 0.8145], ["N", 0.7498, 0.7079, 0.8603], ["Sc", 0.7503, 0.7347, 0.5524], ["O", 0.1826, 0.9881, 0.8182], ["Zr", 0.4454, 0.3922, 0.6445], ["Sc", 0.154, 0.9106, 0.7561], ["O", 0.5133, 0.5808, 0.7683], ["N", 0.5669, 0.0093, 0.5901], ["O", 0.0843, 0.558, 0.7271], ["Sc", 0.2578, 0.2242, 0.9201], ["O", 0.433, 0.4175, 0.7084], ["O", 0.391, 0.7916, 0.6114], ["Sc", 0.1027, 0.8499, 0.8466], ["N", 0.6416, 0.6417, 0.9706], ["O", 0.4855, 0.7632, 0.6972], ["Sc", 0.3368, 0.0088, 0.8557], ["O", 0.345, 0.0892, 0.9089], ["O", 0.9252, 0.6227, 0.7958], ["N", 0.127, 0.6102, 0.4751], ["Zr", 0.6155, 0.6313, 0.8183], ["O", 0.496, 0.0004, 0.8255], ["Sc", 0.2498, 0.9038, 0.6191], ["Sc", 0.0019, 0.8204, 0.5972], ["Sc", 0.3111, 0.6202, 0.6214], ["O", 0.4611, 0.7585, 0.9444], ["O", 0.8962, 0.1804, 0.8758], ["O", 0.7232, 0.3919, 0.7134], ["O", 0.1656, 0.3452, 0.8137], ["O", 0.3522, 0.3415, 0.8846], ["O", 0.5776, 0.2227, 0.7422], ["O", 0.1483, 0.7009, 0.813], ["Sc", 0.7379, 0.086, 0.8867], ["O", 0.5221, 0.5439, 0.4907], ["O", 0.9794, 0.4066, 0.4858], ["O", 0.549, 0.2397, 0.6527], ["N", 0.7109, 0.4812, 0.7973], ["O", 0.173, 0.2721, 0.7263], ["O", 0.4952, 0.944, 0.4948], ["O", 0.9514, 0.6554, 0.9089], ["Sc", 0.1868, 0.1125, 0.6937], ["O", 0.1034, 0.957, 0.5852], ["Zr", 0.938, 0.2187, 0.6118], ["O", 0.7681, 0.4256, 0.9619], ["N", 0.0533, 0.0478, 0.7345], ["Sc", 0.6487, 0.3797, 0.8553], ["O", 0.6667, 0.2428, 0.8935], ["O", 0.8622, 0.1773, 0.5525], ["O", 0.3272, 0.0187, 0.5693], ["N", 0.6898, 0.0956, 0.4747], ["Sc", 0.1188, 0.6921, 0.6839], ["O", 0.6673, 0.7848, 0.7828], ["O", 0.3908, 0.2842, 0.5912], ["N", 0.2999, 0.7419, 0.5121], ["O", 0.0481, 0.4922, 0.8583], ["O", 0.8335, 0.4029, 0.8699], ["Zr", 0.2258, 0.3738, 0.5825], ["Sc", 0.4655, 0.9023, 0.5524], ["Sc", 0.4648, 0.1051, 0.7741], ["Zr", 0.9982, 0.307, 0.8419], ["O", 0.3269, 0.5506, 0.8526], ["N", 0.3686, 0.3815, 0.9697], ["Sc", 0.4374, 0.6325, 0.5322], ["Zr", 0.1069, 0.5299, 0.7921], ["O", 0.0789, 0.4842, 0.5699], ["Zr", 0.1491, 0.6325, 0.541], ["N", 0.7932, 0.1227, 0.6481], ["O", 0.9809, 0.6507, 0.6465], ["O", 0.8192, 0.9177, 0.7342], ["N", 0.8815, 0.8651, 0.9735], ["N", 0.6784, 0.8364, 0.6565], ["Sc", 0.5506, 0.7335, 0.6308], ["O", 0.4872, 0.5604, 0.6304], ["O", 0.5138, 0.3514, 0.8106], ["O", 0.7737, 0.6419, 0.6067], ["N", 0.0016, 0.066, 0.4977], ["O", 0.3347, 0.789, 0.7666], ["N", 0.5659, 0.5294, 0.8809], ["O", 0.8728, 0.8945, 0.4659], ["Sc", 0.6408, 0.8524, 0.7199], ["N", 0.3358, 0.0382, 0.656], ["O", 0.5692, 0.7418, 0.562], ["N", 0.0113, 0.3473, 0.9422], ["Sc", 0.3872, 0.6521, 0.7337], ["Zr", 0.8386, 0.5005, 0.753], ["O", 0.1943, 0.2189, 0.4954], ["Sc", 0.6308, 0.8905, 0.8366], ["O", 0.9817, 0.8779, 0.7949], ["Sc", 0.7251, 0.9738, 0.6178], ["O", 0.8996, 0.3804, 0.6231], ["O", 0.9851, 0.9247, 0.8889], ["Sc", 0.3351, 0.3748, 0.8221], ["N", 0.2688, 0.8331, 0.8736], ["Sc", 0.6047, 0.698, 0.9069], ["Sc", 0.3267, 0.7186, 0.8284], ["O", 0.1226, 0.1899, 0.8796], ["Sc", 0.8482, 0.7719, 0.7742], ["O", 0.7584, 0.0184, 0.8246], ["Sc", 0.0066, 0.2548, 0.5133], ["O", 0.5365, 0.9849, 0.7301], ["Zr", 0.3976, 0.4941, 0.9065], ["N", 0.8341, 0.103, 0.9444], ["N", 0.2645, 0.4181, 0.6427], ["O", 0.9143, 0.8833, 0.6471], ["Sc", 0.9315, 0.5429, 0.6005], ["O", 0.8118, 0.6683, 0.7222], ["O", 0.3729, 0.3679, 0.4672], ["Zr", 0.008, 0.0891, 0.9143], ["N", 0.3028, 0.5394, 0.5629], ["Zr", 0.5692, 0.4049, 0.7548], ["Zr", 0.3739, 0.9232, 0.7063], ["Sc", 0.1672, 0.0793, 0.5446], ["O", 0.9697, 0.6912, 0.5563], ["Zr", 0.8256, 0.0352, 0.5174], ["Sc", 0.2352, 0.4403, 0.7092], ["N", 0.2376, 0.5805, 0.9427], ["O", 0.5076, 0.7514, 0.8499], ["O", 0.2402, 0.9051, 0.9672], ["N", 0.9983, 0.1746, 0.7985], ["Zr", 0.8943, 0.0383, 0.7825], ["Sc", 0.8544, 0.812, 0.9083], ["O", 0.6903, 0.9083, 0.8984], ["O", 0.0315, 0.1554, 0.6619], ["Sc", 0.8239, 0.7301, 0.6621]]}, "structure_after_r2scan": {"lattice_angstrom": [[11.361, 0.0, 0.0], [0.0, 11.361, 0.0], [0.0, 0.0, 31.865]], "sites_fractional": [["Ge", 0.9856, 0.986, 0.4458], ["Ge", 0.2585, 0.2576, 0.4483], ["Ge", 0.0259, 0.5027, 0.4476], ["Ge", 0.2418, 0.7095, 0.461], ["Ge", 0.5472, 0.0146, 0.452], ["Ge", 0.7574, 0.2269, 0.4559], ["Ge", 0.4769, 0.4614, 0.4463], ["Ge", 0.774, 0.7648, 0.443], ["Ge", 0.1312, 0.3713, 0.3989], ["Ge", 0.3869, 0.1183, 0.407], ["Ge", 0.1373, 0.862, 0.4088], ["Ge", 0.374, 0.6182, 0.4043], ["Ge", 0.6337, 0.3524, 0.4054], ["Ge", 0.8779, 0.1242, 0.3987], ["Ge", 0.629, 0.8728, 0.3998], ["Ge", 0.8842, 0.6167, 0.4024], ["Ge", 0.0011, 0.2503, 0.356], ["Ge", 0.2526, 0.9968, 0.3611], ["Ge", 0.0048, 0.7505, 0.3591], ["Ge", 0.2522, 0.5016, 0.3565], ["Ge", 0.4984, 0.2476, 0.3583], ["Ge", 0.7509, 0.0008, 0.3562], ["Ge", 0.4967, 0.7469, 0.3583], ["Ge", 0.747, 0.4954, 0.3597], ["Ge", 0.125, 0.125, 0.312], ["Ge", 0.375, 0.375, 0.312], ["Ge", 0.125, 0.625, 0.312], ["Ge", 0.375, 0.875, 0.312], ["Ge", 0.625, 0.125, 0.312], ["Ge", 0.875, 0.375, 0.312], ["Ge", 0.625, 0.625, 0.312], ["Ge", 0.875, 0.875, 0.312], ["Ge", 0.0, 0.0, 0.2674], ["Ge", 0.25, 0.25, 0.2674], ["Ge", 0.0, 0.5, 0.2674], ["Ge", 0.25, 0.75, 0.2674], ["Ge", 0.5, 0.0, 0.2674], ["Ge", 0.75, 0.25, 0.2674], ["Ge", 0.5, 0.5, 0.2674], ["Ge", 0.75, 0.75, 0.2674], ["Ge", 0.125, 0.375, 0.2228], ["Ge", 0.375, 0.125, 0.2228], ["Ge", 0.125, 0.875, 0.2228], ["Ge", 0.375, 0.625, 0.2228], ["Ge", 0.625, 0.375, 0.2228], ["Ge", 0.875, 0.125, 0.2228], ["Ge", 0.625, 0.875, 0.2228], ["Ge", 0.875, 0.625, 0.2228], ["Ge", 0.0, 0.25, 0.1783], ["Ge", 0.25, 0.0, 0.1783], ["Ge", 0.0, 0.75, 0.1783], ["Ge", 0.25, 0.5, 0.1783], ["Ge", 0.5, 0.25, 0.1783], ["Ge", 0.75, 0.0, 0.1783], ["Ge", 0.5, 0.75, 0.1783], ["Ge", 0.75, 0.5, 0.1783], ["Ge", 0.125, 0.125, 0.1337], ["Ge", 0.375, 0.375, 0.1337], ["Ge", 0.125, 0.625, 0.1337], ["Ge", 0.375, 0.875, 0.1337], ["Ge", 0.625, 0.125, 0.1337], ["Ge", 0.875, 0.375, 0.1337], ["Ge", 0.625, 0.625, 0.1337], ["Ge", 0.875, 0.875, 0.1337], ["Ge", 0.9879, 0.014, 0.0922], ["Ge", 0.2499, 0.253, 0.087], ["Ge", 0.0008, 0.4979, 0.088], ["Ge", 0.2482, 0.7529, 0.0884], ["Ge", 0.5002, 0.0004, 0.0854], ["Ge", 0.7469, 0.2529, 0.0871], ["Ge", 0.4903, 0.5074, 0.0902], ["Ge", 0.7458, 0.7576, 0.0852], ["Ge", 0.1309, 0.3826, 0.0411], ["Ge", 0.3619, 0.115, 0.0389], ["Ge", 0.1096, 0.8835, 0.0514], ["Ge", 0.3763, 0.6322, 0.0416], ["Ge", 0.6143, 0.3846, 0.0456], ["Ge", 0.8853, 0.1424, 0.0412], ["Ge", 0.6314, 0.8919, 0.0348], ["Ge", 0.866, 0.6098, 0.0427], ["Ge", 0.0282, 0.2547, 0.9905], ["Ge", 0.1963, 0.0098, 0.9989], ["Ge", 0.9603, 0.7782, 0.011], ["Ge", 0.2646, 0.4995, 0.994], ["Ge", 0.4518, 0.291, 0.0067], ["Ge", 0.7984, 0.9989, 0.9923], ["Ge", 0.5259, 0.7316, 0.9957], ["Ge", 0.7124, 0.5199, 0.9967], ["O", 0.2549, 0.4801, 0.7684], ["Sc", 0.1626, 0.1285, 0.7872], ["Zr", 0.6698, 0.1983, 0.6929], ["N", 0.0745, 0.2122, 0.571], ["N", 0.9385, 0.3734, 0.7775], ["Sc", 0.2745, 0.7612, 0.932], ["Sc", 0.0505, 0.5042, 0.9192], ["Sc", 0.8912, 0.0059, 0.6862], ["O", 0.2491, 0.5909, 0.684], ["O", 0.7919, 0.8874, 0.5604], ["N", 0.1668, 0.8331, 0.69], ["O", 0.7229, 0.7069, 0.4895], ["O", 0.1462, 0.7107, 0.6003], ["Zr", 0.4204, 0.0956, 0.6105], ["N", 0.1097, 0.1196, 0.9683], ["Sc", 0.8066, 0.2881, 0.9253], ["O", 0.8082, 0.134, 0.7316], ["Sc", 0.8544, 0.5536, 0.8568], ["Sc", 0.9684, 0.2263, 0.7387], ["N", 0.274, 0.0204, 0.7435], ["O", 0.3196, 0.1597, 0.8131], ["N", 0.7282, 0.6879, 0.862], ["Sc", 0.7372, 0.7153, 0.55], ["O", 0.1596, 0.9638, 0.8169], ["Zr", 0.4228, 0.3693, 0.6437], ["Sc", 0.1309, 0.8873, 0.7546], ["O", 0.485, 0.5597, 0.7703], ["N", 0.5431, 0.9878, 0.588], ["O", 0.0588, 0.5321, 0.7269], ["Sc", 0.2352, 0.1968, 0.9181], ["O", 0.4112, 0.4036, 0.7074], ["O", 0.3698, 0.7646, 0.6104], ["Sc", 0.0791, 0.8263, 0.8456], ["N", 0.6397, 0.6407, 0.9705], ["O", 0.4623, 0.738, 0.6966], ["Sc", 0.3147, 0.9847, 0.8534], ["O", 0.3227, 0.0623, 0.9074], ["O", 0.9006, 0.5993, 0.796], ["N", 0.1204, 0.6073, 0.4747], ["Zr", 0.5926, 0.6111, 0.8178], ["O", 0.4737, 0.9741, 0.8234], ["Sc", 0.2292, 0.8809, 0.6156], ["Sc", 0.9787, 0.7995, 0.5967], ["Sc", 0.2892, 0.6005, 0.6215], ["O", 0.4479, 0.7473, 0.9456], ["O", 0.8761, 0.16, 0.8772], ["O", 0.6983, 0.3692, 0.7137], ["O", 0.1412, 0.3219, 0.8146], ["O", 0.3284, 0.3187, 0.8855], ["O", 0.5487, 0.2026, 0.7419], ["O", 0.1249, 0.6768, 0.8125], ["Sc", 0.7187, 0.0671, 0.8868], ["O", 0.5157, 0.5258, 0.4936], ["O", 0.9747, 0.4026, 0.4853], ["O", 0.5227, 0.2162, 0.6522], ["N", 0.6856, 0.4602, 0.7972], ["O", 0.149, 0.2482, 0.7262], ["O", 0.4804, 0.9349, 0.4915], ["O", 0.9335, 0.6375, 0.9093], ["Sc", 0.1619, 0.0898, 0.6922], ["O", 0.0798, 0.9375, 0.5835], ["Zr", 0.9112, 0.2011, 0.6121], ["O", 0.7505, 0.4144, 0.9603], ["N", 0.0284, 0.0259, 0.7337], ["Sc", 0.625, 0.3593, 0.8553], ["O", 0.6472, 0.2238, 0.8941], ["O", 0.8416, 0.1588, 0.5521], ["O", 0.3048, 0.9958, 0.5671], ["N", 0.6792, 0.0879, 0.4734], ["Sc", 0.0924, 0.6668, 0.6858], ["O", 0.6485, 0.7619, 0.783], ["O", 0.3669, 0.2638, 0.5896], ["N", 0.2993, 0.7313, 0.5137], ["O", 0.0254, 0.4715, 0.8581], ["O", 0.8117, 0.3815, 0.8688], ["Zr", 0.2033, 0.3524, 0.5825], ["Sc", 0.4439, 0.8812, 0.5481], ["Sc", 0.4398, 0.0791, 0.772], ["Zr", 0.9741, 0.2842, 0.8407], ["O", 0.3034, 0.5267, 0.852], ["N", 0.363, 0.3775, 0.9721], ["Sc", 0.423, 0.6092, 0.5349], ["Zr", 0.0838, 0.5059, 0.7921], ["O", 0.0545, 0.469, 0.5712], ["Zr", 0.1301, 0.6114, 0.5425], ["N", 0.7678, 0.1045, 0.6468], ["O", 0.9609, 0.6414, 0.6438], ["O", 0.797, 0.8934, 0.7321], ["N", 0.8735, 0.8593, 0.975], ["N", 0.6527, 0.8178, 0.6563], ["Sc", 0.534, 0.7095, 0.6277], ["O", 0.4639, 0.5369, 0.6267], ["O", 0.4904, 0.3307, 0.8113], ["O", 0.7462, 0.6257, 0.6075], ["N", 0.9894, 0.0542, 0.4979], ["O", 0.3074, 0.763, 0.7644], ["N", 0.5433, 0.5085, 0.882], ["O", 0.8618, 0.8891, 0.4629], ["Sc", 0.6142, 0.8295, 0.7196], ["N", 0.3111, 0.0127, 0.6538], ["O", 0.5532, 0.7243, 0.5607], ["N", 0.9949, 0.3363, 0.9426], ["Sc", 0.3644, 0.6259, 0.7318], ["Zr", 0.8157, 0.4774, 0.7531], ["O", 0.1792, 0.2132, 0.4935], ["Sc", 0.6114, 0.8694, 0.8371], ["O", 0.9598, 0.8541, 0.7933], ["Sc", 0.7017, 0.9533, 0.6163], ["O", 0.8729, 0.3631, 0.6229], ["O", 0.9612, 0.9028, 0.8883], ["Sc", 0.3111, 0.3487, 0.8223], ["N", 0.2472, 0.8093, 0.8723], ["Sc", 0.5844, 0.6758, 0.9064], ["Sc", 0.304, 0.6937, 0.8264], ["O", 0.0993, 0.1631, 0.8799], ["Sc", 0.828, 0.7485, 0.772], ["O", 0.7373, 0.9975, 0.8247], ["Sc", 0.9919, 0.2457, 0.512], ["O", 0.5107, 0.9627, 0.7279], ["Zr", 0.3747, 0.4732, 0.9058], ["N", 0.815, 0.0898, 0.9454], ["N", 0.2416, 0.3924, 0.6427], ["O", 0.8832, 0.8694, 0.6434], ["Sc", 0.9045, 0.526, 0.6006], ["O", 0.7967, 0.644, 0.7206], ["O", 0.3625, 0.365, 0.4647], ["Zr", 0.986, 0.0639, 0.9147], ["N", 0.2782, 0.5179, 0.5619], ["Zr", 0.5451, 0.3845, 0.7553], ["Zr", 0.3487, 0.8973, 0.7039], ["Sc", 0.1435, 0.0607, 0.5445], ["O", 0.9343, 0.6712, 0.5555], ["Zr", 0.8108, 0.0197, 0.5169], ["Sc", 0.2118, 0.4149, 0.7088], ["N", 0.2234, 0.5672, 0.9425], ["O", 0.4856, 0.7291, 0.85], ["O", 0.2181, 0.8874, 0.9665], ["N", 0.9734, 0.1515, 0.7981], ["Zr", 0.8708, 0.0147, 0.7814], ["Sc", 0.8311, 0.7908, 0.9097], ["O", 0.6728, 0.8914, 0.899], ["O", 0.0062, 0.138, 0.6616], ["Sc", 0.7999, 0.7149, 0.6616]]}, "definitions": "The barrier for holes is the channel's valence edge less the insulator's, and that for electrons is the insulator's conduction edge less the channel's. By our own rule, the glass's valence edge passes over one filled level for every 20 anions, which in oxides usually puts it 0.2 to 0.7 eV under the highest, and with nitrogen can put it further. Its conduction edge passes over up to as many empty levels that are spread over fewer than ten atoms.", "run_times": ["r²SCAN and HSE06 on the channel's crystal in our DFT code (8 atoms): 44 s on 16 vCPUs (Intel Xeon).", "melt, quench and vibrations of the glass with PET-MAD, 6 runs (107 atoms): 823 to 3,523 s each on 4 vCPUs (AMD EPYC, Intel Xeon).", "r²SCAN relaxation of the glass in our DFT code, 6 runs (107 atoms): 228 to 383 s each on 16 vCPUs (AMD EPYC, Intel Xeon).", "levels of the glass in our DFT code, once with HSE06 and twice with dielectric-dependent PBE0, 6 runs (107 atoms): 353 to 442 s each on 16 vCPUs (AMD EPYC, Intel Xeon).", "melt and quench of the insulator on the channel with PET-MAD, 10 runs (231 atoms): 633 to 2,137 s each on 16 vCPUs (AMD EPYC, Intel Xeon).", "r²SCAN relaxation of the stack in our DFT code, 10 runs (231 atoms): 334 to 1,111 s each on 16 vCPUs (AMD EPYC, Intel Xeon)."]}